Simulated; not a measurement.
{"formula": "CrFeAs", "space_group": "F-43m", "property": "plasma frequency and Fermi velocity", "method": {"name": "r²SCAN", "program": "The DFT code and BoltzTraP2 26.3.1", "known_error": "In our tests on 28 metals, its plasma frequencies missed the measured ones by 13% in the median and were mostly too high, most of all in the magnets Fe and FeSn, at 1.7 and 2.6 times the measured."}, "notes": ["BoltzTraP2 interpolated the bands from 145 irreducible k-points. The sums over the Fermi surface are at 300 K, without spin–orbit coupling. The plasma frequency is Drude's, unscreened. All electrons are taken to have one mean free path λ, which isn't calculated. Correlations that make electrons heavier are left out.", "These are the figures of the magnetic order that is given, and can change much with that order.", "The remaining notes are on the crystal's structure and ground state.", "r²SCAN puts the magnetic metals Cr, Fe and Co too low in energy beside many of their compounds, so one that has been made can seem unstable, most of all where that element is among its competing phases.", "r²SCAN can give a metal moments that are too large, or that the real one lacks, and can choose the wrong order.", "r²SCAN's large moments on Cr made several metals' volumes over 5% too large in our tests."], "caution": "The crystal's structure or ground state is in some doubt; see the notes after the results.", "structure": {"cell": {"a": 5.667}, "sites": [["Cr", "4a", 0, 0, 0], ["Fe", "4c", 0.25, 0.25, 0.25], ["As", "4b", 0.5, 0.5, 0.5]], "relaxed_in": "r²SCAN", "starting_structure": "a calculated one from the Open Quantum Materials Database"}, "values": {"plasma_frequency_eV": 3.78, "rms_fermi_velocity_1e5_m_per_s": 4.37, "resistivity_times_mean_free_path_1e-16_ohm_m2": 15.5, "spin_polarisation_of_current_percent": 96}, "measured": ["Measured on CrFeAs (P-62m): plasma energy 0.879 eV (along c, 6 K, reflectance).", "Measured on CrFeAs (P-62m): plasma energy 1.46 eV (in the basal plane, 6 K, reflectance)."], "ground_state": {"method": "r²SCAN", "program": "dft", "energy_above_hull_meV_per_atom": 225, "magnetic_order": "ferrimagnetic"}, "notes_on_the_results": {"notes": ["The mean plasma frequency is 3.75 eV for the majority spin and 0.51 eV for the minority spin, which add in squares. In these sums the two spins have 0.42 and 0.02 states per eV and atom, with root-mean-square velocities of 4.42 and 2.93 × 10⁵ m/s. With one relaxation time, the current's spin polarisation is 96%, in favour of the majority spin.", "The remaining notes are on the crystal's structure and ground state.", "Another structure of this formula, one built by analogy with a form of CrFeP, in space group Pnma, lies 113 meV per atom below the crystal."]}, "run_times": {"this_property": ["r²SCAN single point with band energies, 3 runs (3 atoms, 17×17×17 k-mesh, spin-polarised): from 16 s (bands at 72 k-points) to 27 s (bands at 320 k-points) on 4 vCPUs (AMD EPYC), summing to 65 s.", "BoltzTraP2, band interpolation and Boltzmann transport, 2 runs (3 atoms, 10 bands): 9 s (72 irreducible k-points) and 10 s (145 irreducible k-points) on 4 vCPUs (AMD EPYC).", "Together these used 5.6 vCPU-minutes."]}}